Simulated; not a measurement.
{"formula": "Sr2CuAg", "space_group": "R3m", "property": "one free layer's structure and bands, and the energy to peel it off the crystal", "method": {"name": "r²SCAN+rVV10", "program": "dft", "known_error": "In our tests its exfoliation energies lay within the wide scatter of measurements for three crystals and 35% under the one measurement for a fourth, and of gapless layers only graphene has been compared, whose work function it put 0.3 eV too low."}, "notes": ["The layer's values leave out spin–orbit coupling.", "The layer was relaxed with about 14 Å of vacuum between its images, keeping its symmetry, and wasn't tested for distortions or unstable vibrations. Its cell is converged to about 0.3% by its stress, with any steps made between relaxations in fixed cells.", "The space group and the ground state are the bulk crystal's, as are the sizes of the errors in the later notes, though their warnings about the method hold for the layer too."], "caution": "Some of these results are doubtful; see the notes after them.", "structure": {"free_layer": {"layer_group_in_its_standard_setting": "p-6m2", "cell": {"a": 4.478, "b": 4.478, "gamma": 120.0}, "columns": ["element", "x", "y", "height_Å"], "atoms": [["Sr", 0.0, 0.0, -1.972], ["Sr", 0.0, 0.0, 1.972], ["Cu", 0.3333, 0.6667, 0.0], ["Ag", 0.6667, 0.3333, 0.0]], "relaxed_in": "r²SCAN+rVV10"}, "bulk_crystal": {"cell": {"a": 4.468, "c": 23.09}, "sites": [["Sr", "3a", 0, 0, 0], ["Sr", "3a", 0, 0, 0.174], ["Cu", "3a", 0, 0, 0.4198], ["Ag", "3a", 0, 0, 0.754]], "relaxed_in": "r²SCAN+rVV10", "starting_structure": "a calculated one from the Alexandria database"}}, "values": {"exfoliation_energy_meV_per_Å2": 44.4, "exfoliation_energy_meV_per_atom": 192, "layer_band_gap_eV": 0.0, "layer_states_at_fermi_level_per_eV_per_atom": 0.67, "layer_work_function_eV": 2.97, "layer_magnetic_order": "none", "layer_thickness_between_outermost_nuclei_Å": 3.94, "layer_strain_when_freed_percent": 0.2, "layer_spacing_in_the_crystal_Å": 7.7, "shortest_contact_between_layers_Å": 4.49}, "ground_state": {"method": "r²SCAN+rVV10", "program": "dft", "energy_above_hull_meV_per_atom": 48, "magnetic_order": "none"}, "notes_on_the_results": {"notes": ["Those differ slightly, which adds to the error of any difference between the runs, and can by itself fail a check.", "The shortest contact between the crystal's layers is Sr–Sr, which may be partly a chemical bond, unlike those in the van der Waals crystals of our tests.", "The remaining notes are on the crystal's structure and ground state.", "Another structure of this formula, one from Alexandria in space group P2_1/m, lies 15 meV per atom below the crystal."]}, "run_times": {"this_property": ["r²SCAN+rVV10 single point (4 atoms, 1,521 k-points): 84 s on 4 vCPUs (Intel Xeon).", "r²SCAN+rVV10 single point (4 atoms, 1,521 k-points): 42 s on 16 vCPUs (Intel Xeon).", "r²SCAN+rVV10 single point, 4 runs (4 atoms, 169 k-points, cell with vacuum): from 36 s to 1.7 min (spin-polarised) on 4 vCPUs (Intel Xeon), summing to 4.7 min.", "r²SCAN+rVV10 relaxation in a fixed cell, 3 runs (4 atoms, 169 k-points, cell with vacuum): from 87 s (3 steps) to 1.9 min (4 steps) on 4 vCPUs (Intel Xeon), summing to 4.9 min.", "r²SCAN+rVV10 single point with band energies (4 atoms, 169 k-points, bands at 90 k-points, cell with vacuum): 65 s on 4 vCPUs (Intel Xeon).", "Together these used 59 vCPU-minutes."]}}